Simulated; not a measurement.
{"formula": "Zr3Fe8Ir", "space_group": "R3m", "property": "plasma frequency and Fermi velocity", "method": {"name": "r²SCAN", "program": "The DFT code and BoltzTraP2 26.3.1", "known_error": "In our tests on 28 metals, its plasma frequencies missed the measured ones by 13% in the median and were mostly too high, most of all in the magnets Fe and FeSn, at 1.7 and 2.6 times the measured."}, "notes": ["BoltzTraP2 interpolated the bands from 132 irreducible k-points. The sums over the Fermi surface are at 300 K, without spin–orbit coupling. The plasma frequency is Drude's, unscreened. All electrons are taken to have one mean free path λ, which isn't calculated. Correlations that make electrons heavier are left out.", "These are the figures of the magnetic order that is given, and can change much with that order.", "The remaining notes are on the crystal's structure and ground state.", "r²SCAN puts the magnetic metals Cr, Fe and Co too low in energy beside many of their compounds, so one that has been made can seem unstable, most of all where that element is among its competing phases.", "The magnetic orders were compared without spin–orbit coupling, which is strong on Ir, and can change which is lowest.", "r²SCAN can give a metal moments that are too large, or that the real one lacks, and can choose the wrong order."], "structure": {"cell": {"a": 4.944, "c": 24.284}, "sites": [["Zr", "3a", 0, 0, 0], ["Zr", "3a", 0, 0, 0.1285], ["Zr", "3a", 0, 0, 0.5102], ["Fe", "3a", 0, 0, 0.3167], ["Fe", "3a", 0, 0, 0.8168], ["Fe", "9b", 0.1669, 0.8331, 0.3994], ["Fe", "9b", 0.1673, 0.8327, 0.901], ["Ir", "3a", 0, 0, 0.6309]], "relaxed_in": "r²SCAN", "starting_structure": "a calculated one from the Alexandria database"}, "values": {"plasma_frequency_eV": 2.48, "rms_fermi_velocity_1e5_m_per_s": 2.17, "resistivity_times_mean_free_path_1e-16_ohm_m2": 19.5, "lowest_plasma_frequency_eV": 1.89, "highest_plasma_frequency_eV": 2.73, "resistivity_times_mean_free_path_along_best_axis_1e-16_ohm_m2": 16.5, "resistivity_times_mean_free_path_along_worst_axis_1e-16_ohm_m2": 30.5, "spin_polarisation_of_current_percent": 20}, "ground_state": {"method": "r²SCAN", "program": "dft", "energy_above_hull_meV_per_atom": 57, "magnetic_order": "ferrimagnetic"}, "notes_on_the_results": {"notes": ["The plasma frequency is 2.73 eV in the ab plane and 1.89 along c, with a root mean square of 2.48.", "The resistivity times λ is 16.5 × 10⁻¹⁶ Ω m² in the ab plane and 30.5 along c, with a harmonic mean of 19.5.", "The mean plasma frequency is 1.92 eV for the majority spin and 1.57 eV for the minority spin, which add in squares. In these sums the two spins have 0.24 and 0.47 states per eV and atom, with root-mean-square velocities of 2.87 and 1.69 × 10⁵ m/s. With one relaxation time, the current's spin polarisation is 20%, in favour of the majority spin."]}, "run_times": {"this_property": ["r²SCAN single point with band energies, 3 runs (12 atoms, 500 k-points, spin-polarised): from 21 s (bands at 58 k-points) to 90 s (bands at 320 k-points) on 16 vCPUs, summing to 2.7 min.", "BoltzTraP2, band interpolation and Boltzmann transport, 2 runs (12 atoms, 16 bands): 4 s (58 irreducible k-points) and 4 s (132 irreducible k-points) on 4 vCPUs (AMD EPYC).", "Together these used 44 vCPU-minutes."]}}